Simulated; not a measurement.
{"molecule": "BBr2I", "what": "The cross section and rate for the ionisation of dibromoiodoborane by electrons, with its polarisability, in the gas", "formula": "BBr2I", "about": "Each species is calculated as one molecule in vacuum, in its lowest form found. Molecules are chosen to fill series, and some have never been made.", "series": ["The ions of MBr2I, in the gas", "The ions of BIX2, in the gas", "The ions of BBr2X, in the gas", "The ions of BBrₙI, in the gas", "The ions of BBr₃₋ₙIₙ, in the gas"], "method": {"structure": "The lowest form found of the neutral, a singlet, from starts that the learned potential OrbMol-v2 proposed. It was relaxed in ωB97X-D3(BJ), in PySCF.", "cross_section": "The binary-encounter-Bethe (BEB) model of Kim and Rudd (Phys. Rev. A 50, 3954), a formula with no fitted constant, on the binding and kinetic energies of Hartree–Fock orbitals from PySCF 2.15.1. Those are in def2-TZVP. The level with the largest share (92%) of the orbital that ωB97X-D3(BJ)'s ion lacks is moved to ωB97M-V's vertical ionisation energy, as is any that lies above that, and the others keep Hartree–Fock's energies, which are often too deep. The rates depend strongly on those levels, so they're rougher than the peak. It's the total over all the ions that a collision gives, but leaves out excitation followed by autoionisation. Orbitals of like energies are listed together. Atoms beyond Ne have that basis uncontracted, and SBKJC core potentials, after Huo and Kim (Chem. Phys. Lett. 319, 576). Ionisation from those cores is left out.", "on_G₀W₀'s_levels": "The same sum, on ωB97X-D3(BJ)'s orbitals in that basis, with their binding energies from PySCF's G₀W₀ (density-fitted, by analytic continuation), and with no level moved. Each estimates a band of the photoelectron spectrum, without spin–orbit coupling, though beyond about 20 eV a real band often breaks up into satellites. Levels that DFT puts deeper than 40 eV only keep DFT's energies, and are marked so. A level's make-up is Löwdin's, in the free atoms' orbitals.", "dipole_and_polarisability": "ωB97M-V without its VV10 term, in PySCF, with all electrons in x2c-TZVPPall and diffuse functions. The polarisability is the electronic part alone, from the dipole in small static fields."}, "checks_against_measurements": ["On 13 measured peak cross sections of main-group molecules (etchants, CO2 and halides of Si, Ga, Ge and Sn), BEB on Hartree–Fock's levels is off by a mean of 1.54 Å² (20.6%), and it misses the limits that were set beforehand (20% in values, 50% in their differences, and 85% of those with the right sign). Its mean signed error is -9.8%, and its largest is 3.71 Å². Its differences between related molecules are 38% off, and 10 of the 11 that are clearly not zero have the right sign. On those 13, BEB on G₀W₀'s levels is off by 22.7%, and misses the limits too. On 7 more (alcohols, oxides of nitrogen and C2H2), which are too few to judge, the two are off by 12.5% and 20.6%, or 16.1% and 19.5% with a rough value for SiMe4.", "The rates, and the cross sections away from the peak, aren't checked.", "On 240 measured photoelectron bands up to 20 eV, of 50 small closed-shell molecules with no metal (matched in order), G₀W₀ is off by a mean of 0.24 eV (1.6%) and at most 1.0 eV, which passes the limit of 3% that was set beforehand. On 58 measured first bands of closed shells, many with heavy atoms, G₀W₀ is off by a mean of 0.15 eV (1.3%) and at most 0.5 eV, which passes the limit of 3% that was set beforehand. Radicals' aren't checked.", "On 16 measured polarisabilities (of hydrides, halides, three metallocenes and OsO4), ωB97M-V is off by a mean of 0.31 Å³ (3.6%), which passes the limit of 6% that was set beforehand, as do its trends. It had no case like this one, so this counts as unchecked."], "vertical_ionisation_energy_eV": {"ωB97M-V": 9.79, "PBE0-D3(BJ)": 9.58, "r²SCAN-D4": 9.42, "B2GP-PLYP-D3(BJ)": 9.75, "CCSD(T)": 9.82}, "Hartree–Fock_orbitals_[binding_eV,kinetic_eV,electrons]": [[10.3, 15.4, 2, "moved to the ionisation energy"], [10.7, 13.9, 2], [11.7, 18.7, 6], [13.4, 15.7, 2], [14.5, 16.9, 2], [14.9, 20.0, 2], [17.9, 22.8, 2], [25.3, 11.6, 2], [28.7, 14.1, 2], [29.9, 14.2, 2], [211.3, 297.0, 2]], "BEB_cross_section_Å²": {"10 eV": 0.042, "12 eV": 0.783, "15 eV": 3.07, "20 eV": 6.84, "30 eV": 11.2, "50 eV": 14.0, "70 eV": 14.1, "100 eV": 13.1, "200 eV": 9.74, "500 eV": 5.42, "1000 eV": 3.21}, "its_peak": {"eV": 60, "Å²": 14.2}, "BEB_rate_coefficient_for_Maxwellian_electrons_m³_per_s": {"kT = 2 eV": {"value": 4.7e-16, "with_the_methods'_highest_and_lowest_ionisation_energies": [4.7e-16, 5.3e-16]}, "kT = 3 eV": {"value": 3.9e-15, "with_the_methods'_highest_and_lowest_ionisation_energies": [3.8e-15, 4.1e-15]}, "kT = 5 eV": {"value": 2.4e-14, "with_the_methods'_highest_and_lowest_ionisation_energies": [2.4e-14, 2.5e-14]}, "kT = 10 eV": {"value": 1.2e-13, "with_the_methods'_highest_and_lowest_ionisation_energies": [1.1e-13, 1.2e-13]}}, "on_G₀W₀'s_levels": {"G₀W₀_levels_[binding_eV,kinetic_eV,electrons,make-up]": [[10.0, 16.1, 2, "74% I 5p, 26% Br 4p"], [10.4, 14.4, 2, "82% I 5p"], [11.1, 18.7, 6, "85% Br 4p"], [12.7, 15.8, 2, "63% Br 4p, 26% B 2p"], [13.6, 17.2, 2, "37% Br 4p, 32% I 5p"], [14.1, 20.1, 2, "68% Br 4p"], [16.6, 23.6, 2, "46% Br 4p, 23% B 2s"], [21.8, 11.7, 2, "73% I 5s"], [24.5, 14.4, 2, "79% Br 4s, 20% B 2p"], [25.5, 14.5, 2, "73% Br 4s"], [190.4, 296.6, 2, "100% B 1s", "DFT's"]], "BEB_cross_section_Å²": {"10 eV": 0.00601, "12 eV": 1.04, "15 eV": 3.67, "20 eV": 7.71, "30 eV": 12.5, "50 eV": 15.4, "70 eV": 15.4, "100 eV": 14.2, "200 eV": 10.5, "500 eV": 5.8, "1000 eV": 3.43}, "its_peak": {"eV": 59, "Å²": 15.6}, "BEB_rate_coefficient_for_Maxwellian_electrons_m³_per_s": {"kT = 2 eV": 5.6e-16, "kT = 3 eV": 4.5e-15, "kT = 5 eV": 2.8e-14, "kT = 10 eV": 1.3e-13}, "agreement": "Its first level, at 9.97 eV, is within 1% of ωB97M-V's vertical ionisation energy without its spin–orbit shift. Its peak is 9% above that on Hartree–Fock's levels, and its rate at kT = 3 eV is 16% above theirs."}, "in_ωB97M-V": {"dipole_moment_D": 0.09, "mean_polarisability_Å³": 13.6}, "atoms_in_ωB97X-D3(BJ)_Å": "B 0.000 0.000 0.000; Br 0.502 -1.153 -1.412; Br -0.025 1.871 -0.275; I -0.528 -0.796 1.870", "run_times": ["ωB97X-D3(BJ) relaxations of a neutral species, with its vibrations, and its single points in four functionals and with spin–orbit coupling, and its ions at that structure, its Hartree–Fock orbitals and its dipole in small fields, in PySCF (4 atoms): 601 s on 4 vCPUs (AMD EPYC).", "ωB97X-D3(BJ) single points of a neutral and its cation, with the neutral's Hartree–Fock orbitals and G0W0 levels, in PySCF (4 atoms): 61 s on 4 vCPUs (AMD EPYC)."]}